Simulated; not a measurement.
{"formula": "Ca5(PO4)3F", "space_group": "P6_3/m", "property": "the elastic constants, and the bulk, shear and Young's moduli, in HSE06", "method": {"name": "small strains in HSE06, starting from the crystal as relaxed in HSE06", "program": "dft", "run_in": "HSE06", "as_run": ["The DFT code strained the relaxed crystal in HSE06. Its stresses are corrected for a coarse k-mesh by runs of r²SCAN."], "in_general": "The crystal is relaxed in HSE06, with D3 dispersion if its ground state is in HSE06+D3 or has layers, chains or molecules, and strained slightly along each independent direction, in its magnetic order. Each cell's atoms are relaxed on a coarse k-mesh, and r²SCAN's change of stress on a fine one corrects for that, except in magnetic, correlated or nearly gapless insulators. The moduli are Hill's means at 0 K. The DFT code relaxes the crystal and each strained cell's atoms, and gives the stresses. Our own scripts combine them and fit the constants."}, "notes": ["The DFT code strained the relaxed crystal in HSE06. Its stresses are corrected for a coarse k-mesh by runs of r²SCAN."], "values": {"bulk_modulus_in_HSE06_in_GPa": 87, "shear_modulus_in_HSE06_in_GPa": 42, "Young's_modulus_in_HSE06_in_GPa": 109}, "structure": {"cell": {"a": 9.417, "c": 6.868}, "sites": [["Ca", "4f", "1/3", "2/3", 0.0014], ["Ca", "6h", 0.0019, 0.2463, 0.25], ["P", "6h", 0.3987, 0.3692, 0.25], ["O", "6h", 0.1565, 0.6708, 0.25], ["O", "6h", 0.5346, 0.1226, 0.25], ["O", "12i", 0.0839, 0.3412, 0.5701], ["F", "2a", 0, 0, 0.25]], "relaxed_in": "HSE06", "starting_structure": "a measured one from the Crystallography Open Database"}, "notes_on_the_results": {"notes": ["Elastic constants in GPa (atoms relaxed under strains of about 1%, x along a and y in the plane of a and b): C₁₁ = 139, C₁₂ = 40.5, C₁₃ = 65.8, C₃₃ = 181, C₄₄ = 34.5.", "A polycrystal, by Hill's mean: bulk modulus 87.5 GPa, shear modulus 42.0 GPa, Young's modulus 109 GPa, Poisson's ratio 0.29.", "Held at the hybrid's lattice and not its own, and with its atoms relaxed, r²SCAN gives a bulk modulus of 89.0 GPa and a shear modulus of 44.0 GPa."]}, "run_times": {"this_calculation": ["r²SCAN relaxation in a fixed cell for the elastic constants, 5 runs (42 atoms, 45 k-points): from 19 s (5 steps) to 39 s (6 steps) on 16 vCPUs, summing to 2.4 min.", "HSE06 relaxation in a fixed cell for the elastic constants, 4 runs (42 atoms, 2×2×2 k-mesh): from 39 s (3 steps) to 65 s (6 steps) on 16 vCPUs, summing to 3.0 min.", "r²SCAN single point for the elastic constants, 6 runs (42 atoms): from 11 s (2×2×2 k-mesh) to 20 s (45 k-points) on 4 vCPUs, summing to 94 s.", "r²SCAN single point for the elastic constants, 2 runs (42 atoms, 45 k-points): 18 s each on 16 vCPUs (AMD EPYC).", "Together these used 1.7 vCPU-hours."]}}